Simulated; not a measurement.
{"formula": "Fe2RhIr", "space_group": "P4/mmm", "property": "magnetic ground state among collinear orders", "method": {"name": "r²SCAN", "program": "dft", "known_error": "On metals of V to Ni other than oxides and halides in our tests, it told rightly whether a magnet has a net moment or is an antiferromagnet in 82 of 96, made strong magnets' net moments 14% too large on average, and gave moments to 13 of 22 that have no magnetic order. Its competing phases and elements may have used any of our builds. Put on one zero, their energies agreed within 0.13 meV per atom in nine of ten, but about one magnetic run in fifty ended in another state."}, "notes": ["The moments are spins alone, and a site's is that within a sphere whose radius is about 0.4 of its atom's shortest bond.", "The values with spin–orbit coupling rest on a further run, with no atom moved and the spins started along c. All the others leave it out.", "r²SCAN puts the magnetic metals Cr, Fe and Co too low in energy beside many of their compounds, so one that has been made can seem unstable, most of all where that element is among its competing phases.", "Plain r²SCAN's moments in the antiferromagnetic metals that we tested were about right where the measured ones are large, but 1 to 2 μB too high where those are about 2 μB or less. Plain r²SCAN also gives moments, small or large, to many metals that have no magnetic order."], "caution": "Some of these results are doubtful; see the notes after them.", "values": {"magnetic_order": "antiferromagnetic", "kind_of_order_is_decided_in_this_method": true, "net_moment_μB_per_formula_unit": 0.0, "site_moments_μB": {"Fe": [3.39, -3.39]}, "with_spin_orbit": {"sizes_of_spin_moments_μB": {"Fe": 3.38}}, "without_it_on_the_same_k_points": {"sizes_of_spin_moments_μB": {"Fe": 3.39}}, "list_of_orders": [{"order": "the ground state's order (spins opposed in all of the Fe–Fe pairs at 3.00 Å, none at 4.24 Å and all at 6.70 Å)", "energy_meV_per_magnetic_atom": -25}, {"order": "parallel spins", "energy_meV_per_magnetic_atom": 0}, {"order": "spins opposed in 1/3 of the Fe–Fe pairs at 3.00 Å, 2/3 at 4.24 Å and none at 6.70 Å", "energy_meV_per_magnetic_atom": 23}, {"order": "spins opposed in 1/3 of the Fe–Fe pairs at 3.00 Å, 2/3 at 4.24 Å and half at 6.70 Å", "energy_meV_per_magnetic_atom": 26}]}, "structure": {"cell": {"a": 4.22, "c": 2.985}, "sites": [["Fe", "2e", 0, 0.5, 0.5], ["Rh", "1a", 0, 0, 0], ["Ir", "1c", 0.5, 0.5, 0]], "relaxed_in": "r²SCAN", "starting_structure": "a calculated one from the Alexandria database"}, "ground_state": {"method": "r²SCAN", "program": "dft", "energy_above_hull_meV_per_atom": 6}, "notes_on_the_results": {"notes": ["By their coarse meshes of k-points, the list's energies can be several meV off.", "The crystal's relaxation moved far from the starting structure.", "The crystal's relaxation began in space group Cmmm with 4 atoms in the primitive cell, and ended within 0.03 Å of the higher symmetry of space group P4/mmm.", "Spins are opposed in all of the Fe–Fe pairs at 2.98 Å and in none at 4.22 Å.", "This is the lowest state found from 16 collinear starts. The list's distances and energies, per Fe, are from rougher runs with fewer k-points, on the structure relaxed from parallel spins. With the two compared states relaxed and with the full k-points, this state lies 31 meV per Fe below parallel spins. The list leaves out further states, from +62 up."]}}